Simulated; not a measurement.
{"formula": "CsKPo", "space_group": "P4/nmm", "property": "spin–orbit splittings at the band edges", "method": {"name": "r²SCAN with spin–orbit coupling", "program": "dft", "known_error": "In our tests on 11 semiconductors with no atom heavier than tellurium, r²SCAN's split-off energies were typically 5% under the measured ones (in Carrier and Wei, arXiv:cond-mat/0403409), while its gaps are usually too narrow, and its spin splittings have had only one test against measurement (Sakano et al., arXiv:1205.3005)."}, "notes": ["The bands, and so the gap, were made self-consistent with spin–orbit coupling, with no atom moved.", "The crystal has an inversion, which with time reversal keeps every level twofold, so no band's spins are split.", "The remaining notes are on the crystal's structure and ground state.", "Nearly all the compounds of Po from which the hull is built are copies of like elements' compounds, so a missing competing phase is likelier than usual.", "Without spin–orbit coupling, the gap in r²SCAN+rVV10 of a compound of Pb, Bi or Po can be far wider than the real one, as it is in PbTe and Bi₂Te₃.", "With spin–orbit coupling a gap in r²SCAN+rVV10 is usually too narrow, so it needn't be nearer the real one than the gap without."], "caution": "The crystal's structure or ground state is in some doubt; see the notes after the results.", "values": {"r²SCAN_gap_without_the_coupling_eV": 2.0, "r²SCAN_gap_with_the_coupling_eV": 1.41, "valence_top_at": "Γ", "conduction_bottom_at": "Γ", "valence_spin_splitting_meV": 0, "valence_spin_splitting_coefficient_α_eV_Å": 0, "conduction_spin_splitting_meV": 0, "conduction_spin_splitting_coefficient_α_eV_Å": 0}, "structure": {"origin_choice": 2, "cell": {"a": 5.623, "c": 9.317}, "sites": [["Cs", "2c", 0.25, 0.25, 0.3553], ["K", "2a", 0.75, 0.25, 0], ["Po", "2c", 0.25, 0.25, 0.7693]], "relaxed_in": "r²SCAN+rVV10", "starting_structure": "a guess, made by putting other elements into another crystal's structure, with its cell estimated from like compounds, by learned potentials and a fit to DFT's volumes"}, "ground_state": {"method": "r²SCAN+rVV10", "program": "dft", "energy_above_hull_meV_per_atom": 22, "magnetic_order": "none"}, "notes_on_the_results": {"notes": ["Without the coupling, neither edge is a threefold level that lies clear of the other bands, so no split-off energy is given.", "The remaining notes are on the crystal's structure and ground state.", "The crystal lies 22 meV per atom above another structure of this formula, one built by analogy with a form of CsKTe, in space group Pnma."]}, "run_times": {"this_property": ["r²SCAN single point, 2 runs (6 atoms): 6 s (36 k-points) and 19 s (128 k-points) on 4 vCPUs (Intel Xeon).", "r²SCAN single point with band energies, 2 runs (6 atoms, 36 k-points): 8 s (bands at 3 k-points) and 22 s (bands at 43 k-points) on 4 vCPUs (Intel Xeon).", "r²SCAN+SOC single point with band energies (6 atoms, 36 k-points, with a search for the band edges over many further k-points): 51 s on 16 vCPUs (Intel Xeon).", "Together these used 17 vCPU-minutes."]}}